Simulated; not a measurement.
{"formula": "Mn3Ga2O8", "space_group": "C2/m", "property": "refractive index and optical absorption", "method": {"name": "r²SCAN+U by independent particles, moved to HSE06's gap, without excitons, local fields, phonons or spin–orbit coupling", "program": "dft", "known_error": "We have no test on magnets, and in our tests on 54 other crystals with direct gaps over 1.2 eV, it missed the refractive index measured below the gap by 3% on average."}, "notes": ["In a magnet one shift for all transitions is crude, and those within an ion's own shell, which colour many such crystals, are missing. Its magnetic order, with its orbitals, has less symmetry than the given structure, and so adds to any difference between polarisations. Domains, or warmth, would average that part out.", "The onsets share the error of HSE06's gap. In our tests on 44 magnetic insulators of 3d metals, HSE06 missed the measured gap, mostly an edge of absorption, by 0.7 eV on average, and was usually too wide.", "The remaining notes are on the crystal's structure and ground state.", "In our tests on oxides, the gap in r²SCAN with a U missed measured ones by 0.5 eV on average, and was about as often too wide as too narrow.", "r²SCAN+U can choose the wrong magnetic order, or give one to a crystal that really has none."], "structure": {"cell": {"a": 9.516, "b": 5.592, "c": 5.311, "beta": 92.54}, "sites": [["Mn", "2a", 0, 0, 0], ["Mn", "4h", 0, 0.2524, 0.5], ["Ga", "4i", 0.2942, 0, 0.9292], ["O", "4i", 0.0907, 0, 0.325], ["O", "4i", 0.3928, 0, 0.6389], ["O", "8j", 0.1319, 0.2274, 0.882]], "relaxed_in": "r²SCAN+U (U = 1.7 eV on Mn)", "starting_structure": "a calculated one from the Alexandria database"}, "values": {"refractive_index_at_long_wavelengths": 2.13, "electronic_permittivity": 4.53, "refractive_index_at_589_nm": 2.21, "refractive_index_at_589_nm_by_polarisation": {"at 38° from a": 2.12, "at 40° from c": 2.25, "at 23° from b": 2.26}, "birefringence_at_long_wavelengths": 0.151, "birefringence_at_589_nm": 0.145, "abbe_number": 17, "onset_of_direct_absorption_at_1_per_μm_eV": 3.25, "onset_above_band_gap_eV": 0.28, "onset_of_direct_absorption_at_10_per_μm_eV": 4.07, "direct_absorption_at_589_nm_per_μm": 0, "efficiency_of_an_ideal_solar_cell_0.5_μm_thick_by_direct_absorption_percent": 2.6}, "ground_state": {"method": "r²SCAN+U", "program": "dft", "energy_above_hull_meV_per_atom": 12, "magnetic_order": "antiferromagnetic"}, "notes_on_the_results": {"notes": ["Every transition is moved up by 1.33 eV, which makes the least direct gap 3.04 eV, as in HSE06. The band gap in HSE06 is 2.97 eV, and without phonons nothing is absorbed between the two.", "The transition across r²SCAN+U's least direct gap is forbidden or nearly so: its Kane energy 2|p|²/m is under 0.01 eV. The first transition at that point whose mean Kane energy is 1 eV or more lies 2.28 eV higher.", "Some polarisation reaches 1 per μm at 3.18 eV, and at 3.91 eV all of them do, a spread of 0.73 eV. The first polarisation lies at 35° from a and the last at 32° from b, 67° apart.", "Up to 10 eV, the mean ε₂, smoothed, has peaks of 2.3 at 4.3 eV and 5.5 at 5.9 eV.", "Sunlight (AM1.5G) offers 2.0 mA/cm² above the band gap of 2.97 eV, of which a film 500 nm thick on a mirror, with no reflection at its front, absorbs 1.1 by direct transitions. With only the radiative loss of a perfect absorber with that gap, a film's efficiency would be 2.6%."]}, "run_times": {"this_property": ["HSE06 single point with band energies (26 atoms, 32 k-points, bands at 7 k-points, spin-polarised): 89 s on 16 vCPUs (AMD EPYC).", "r²SCAN+U single point with independent-particle optics, 2 runs (26 atoms, 144 k-points, spin-polarised): 1.8 min (1 k-point for the optics, 65 empty bands) and 38 min (97 empty bands) on 16 vCPUs (AMD EPYC).", "Together these used 11 vCPU-hours."]}}